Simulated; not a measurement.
{"fragment": "H2", "formula": "H2", "covered_by": "(CH3)3CN*, 5 in the cell, or 3.0 a nm²", "face": "Mo(321)", "about": "Part of a network of reactions for the thermal atomic layer deposition of Mo on itself. The slab was cut from the crystal at rev-vdW-DF2's lattice (a = 3.149 Å), and is 8.2 Å thick, with its lowest 45% of atoms held. It has narrow (110) terraces, between close-packed steps. In rev-vdW-DF2's tests of this slab with Cl, CO and an adatom, a finer k-mesh than the energies' moved an energy of adsorption by up to 0.02 eV (0.9%), a wider cell (where the site was the same) by 0.010 eV (0.5%), and more held layers by 0.007 eV (0.4%), where the percentages are of those energies' mean size.", "method": "Plane-wave PAW DFT in our DFT code. rev-vdW-DF2 made the structures and vibrations, from starts that learned potentials proposed, and r²SCAN+rVV10, optB88-vdW and RPBE are single points on those structures. optB88-vdW is close kin to rev-vdW-DF2, so their agreement shows little. RPBE has no dispersion, so it binds large fragments too weakly, to the slab and to each other. A star marks what is adsorbed. Energies are electronic, with no zero-point energy unless they say so. PET-MAD ran with D3 dispersion. The slab is Mo99, with its lowest 45 atoms held, in a cell of 1.67 nm² by 27.5 Å, with a dipole correction. Its k-mesh is 2×2 shifted for structures and 2×2 shifted for energies, which are extrapolated from a Gaussian smearing of 0.2 eV. Each energy had a search for lower electronic states. rev-vdW-DF2's also tested for a magnet, and the other methods have spin only where it found one. In a bond or a structure the slab's atoms are marked (s) and the layer's (l), and z is from the slab's highest atom under the layer alone. Atoms count as bonded within 1.22 times the sum of their covalent radii plus 0.1 Å, and hollows of different stacking aren't told apart. Wavenumbers are with the slab held still, so by the reduced mass the stretch of a bond to one of its atoms is too low, by up to about half where that atom is much the lighter. The layer is held still too, so the stretch of a heavy atom's bond to one of its light atoms can be several times too low. The layer's copies are spectators, and whatever the equation names is added to them. Every structure has that same count, which stay whole on the slab but are arranged anew, and its energy is taken against the layer alone, as its own search arranged it, which needn't be the lowest way. What is added can squeeze the spectators into the rest of a small cell, which can cost more than on a wide face at this coverage. Only a metal atom that is added, bare or in a complex, may bond to spectators, and not if one of its ligands is their like. Any other bond to one counts as another species, and so as another step. Whether such a layer would form, or last at a process's temperature, isn't tested here.", "the_layer_alone_in_rev-vdW-DF2": {"copies_by_their_bonds": {"N to 3 Mo": 4, "N to 2 Mo": 1}}, "known_errors": ["Against 9 binding energies of H, O and small molecules on Ru, Rh and Ir, derived from measurements, the mean absolute error was 0.33 eV (29% of the mean size) in rev-vdW-DF2, 0.49 (43%) in r²SCAN+rVV10, 0.33 (29%) in optB88-vdW and 0.29 (25%) in RPBE. In rev-vdW-DF2, all of them were too strong. RPBE's error is mostly that of NH₃ and two alkanes, which it binds too weakly or not at all. In rev-vdW-DF2, 7 differences between them of over 0.2 eV (0.61 on average) were 25% off, and 100% had the right sign. So rev-vdW-DF2 missed our pass mark (0.2 eV and 25%, with differences under 50% off and 85% right in sign). Trends between faces are barely tested. No measured case had a halogen, a precursor or a large ligand, or was on Mo or a compound.", "That check is of clean faces. Among spectators only two values were checked, water's binding among O on Ru and CO's barrier to burning among O on Rh (with 0.44 of a layer, against the measured 0.5), and the mean absolute error was 0.18 eV (20% of the mean size) in rev-vdW-DF2, 0.33 (37%) in r²SCAN+rVV10, 0.18 (21%) in optB88-vdW and 0.27 (30%) in RPBE. These are too few for a pass.", "A lower arrangement may exist. A fragment that is no step's reactant has seldom had such a start.", "Of 161 random states and tops on covered faces, a search twice as long from another seed found one lower by over 0.1 eV for 29 (18%), by 1.12 eV at most, and only a higher one for 25. It found one for 1 of the 2 that had none.", "In 14 random cases with no spin in the narrower cells, VASP's r²SCAN+rVV10 gave the saddles' heights over their two ends within 0.008 eV of this program's on average (1.0% of their mean size), and 0.04 eV at worst."], "search": "The learned potential PET-MAD relaxed 56 starts, and then 32 changes to the lowest. The starts brought the free molecule down onto the layer or into a hole in it, or took its poses from the clean face, so a lower form may lie behind a barrier. Some were set aside, as it broke up (9 starts). Another learned potential relaxed the lowest again. DFT relaxed 7 of the proposed structures. The given state is from one that was taken from the path of a step.", "reaction": "H2(g) → H2*", "its_energy_eV": {"covered": {"rev-vdW-DF2": -0.2, "r²SCAN+rVV10": -0.28, "optB88-vdW": -0.16, "RPBE": 0.37, "range": "0.65 eV, 257% of their mean size (0.12 eV without RPBE)", "signs": "differ, but only by RPBE's"}, "clean": {"rev-vdW-DF2": -0.44, "r²SCAN+rVV10": -0.57, "optB88-vdW": -0.41, "RPBE": -0.27}}, "rise_from_the_clean_face_eV": {"rev-vdW-DF2": 0.25, "r²SCAN+rVV10": 0.29, "optB88-vdW": 0.25, "RPBE": 0.65, "range": "0.40 eV, 111% of their mean size (0.04 eV without RPBE)", "signs": "agree"}, "entrance": "PET-MAD pressed the molecule through the layer onto the slab and lifted it off in several ways, and DFT relaxed only the highest point of the lowest one or two, with the height of its centre held and springs that keep its bonds from stretching far, which can raise it. A point whose layer then moved by over 0.8 Å is passed over, so the easiest way in may be lower. It lay 6.3 Å from the slab, and at 0.36 eV against the free molecule in rev-vdW-DF2. It was still 1.6 Å above the layer there, so that energy probably comes from bending the molecule or rearranging the layer, which weren't told apart. It may be a real cost of getting ready to bind, or may be the search's.", "in_rev-vdW-DF2": {"bonded": "H to 1 Mo (×2)", "bonded_on_the_clean_face": "H to 1 Mo (×2)", "bonds_to_the_slab_Å": {"H1–Mo(s)": [1.89], "H2–Mo(s)": [1.89]}, "own_bonds_Å": {"H1–H2": 0.9}, "bader_charge_e": -0.21, "bader_charges_e": {"H1": -0.11, "H2": -0.11}, "work_function_eV": {"the_layer_alone": 3.45, "with_it": 3.4}, "wavenumbers_cm-1": "264 355 643 795 1546 2218", "to_the_nearest_spectators_Å": ["H2–H(l) 2.30", "H2–H(l) 2.33", "H2–H(l) 2.44"], "structure_Å": "H1 0.00 0.00 1.46; H2 0.74 0.45 1.72; Mo(s) 1.09 0.02 -0.09; H(l) 1.82 -1.52 2.22; H(l) 2.40 1.39 3.05; H(l) -0.37 2.62 1.75"}, "notes": ["Some of the clean face's values are from a cell of another width."], "doubts": ["Some of these results are doubtful; see the notes after them."], "notes_on_the_results": {"doubts": ["In rev-vdW-DF2 4 of 7 starts of H2* didn't stay as they were. The lowest of those became 2 H*, 1.43 eV below the given state, which may be short-lived.", "On PET-MAD 9 of 56 starts of H2* broke up, so it may split where it reaches the slab, as most of those starts put it in a ready hole in the layer. Its state is only the lowest that stayed whole.", "On PET-MAD 8 of 40 starts of H2* on the clean face broke up, so it may split as it lands. Its state is only the lowest that stayed whole."]}, "run_times": ["a search for a fragment's layers with the learned potential PET-MAD (225 atoms): 6,111 s on 16 vCPUs (AMD EPYC).", "anneals by molecular dynamics, and relaxations with a learned potential, and not DFT (169 atoms): 160 s on one shared H100.", "relaxations with a learned potential, and not DFT, 2 runs (169 to 171 atoms): 2 s each on one shared H100.", "rev-vdW-DF2 relaxation of a slab in our DFT code, 12 runs (169 to 171 atoms): 235 to 2,151 s each on 16 vCPUs (AMD EPYC, Intel Xeon).", "rev-vdW-DF2 single point on a slab in our DFT code, with a search for lower electronic states, 4 runs (169 to 171 atoms): 89 to 2,448 s each on 16 vCPUs (AMD EPYC, Intel Xeon).", "a search for a fragment's poses with the learned potential PET-MAD (101 atoms): 301 s on 16 vCPUs (Intel Xeon).", "a search for a fragment's poses among spectators with the learned potential PET-MAD (171 atoms): 1,769 s on 16 vCPUs (Intel Xeon).", "r²SCAN+rVV10 single point on a slab in our DFT code, with a search for lower electronic states, 3 runs (169 to 171 atoms): 436 to 739 s each on 16 vCPUs (AMD EPYC, Intel Xeon).", "optB88-vdW single point on a slab in our DFT code, with a search for lower electronic states, 3 runs (169 to 171 atoms): 103 to 130 s each on 16 vCPUs (AMD EPYC, Intel Xeon).", "RPBE single point on a slab in our DFT code, with a search for lower electronic states, 3 runs (169 to 171 atoms): 58 to 87 s each on 16 vCPUs (AMD EPYC, Intel Xeon).", "rev-vdW-DF2 force constants of an adsorbate by finite differences in our DFT code (171 atoms): 780 s on 16 vCPUs (Intel Xeon).", "rev-vdW-DF2 relaxation with a molecule's height held in our DFT code, with the learned potential PET-MAD choosing the steps, 2 runs (171 atoms): 222 to 249 s each on 16 vCPUs (AMD EPYC, Intel Xeon)."]}